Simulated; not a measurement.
{"step": "Ta(NH2)* → Ta* + NH2*", "face": "ε-TaN(10-11)", "about": "Part of a network of reactions for the thermal atomic layer deposition of TaN on itself. The slab was cut from the crystal at rev-vdW-DF2's lattice (a = 5.210, c = 2.913 Å), and is 9.2 Å thick, with its lowest 58% of atoms held and N outermost. In rev-vdW-DF2 it had the lowest surface energy of 12 endings with the film's own formula, of 4 low-index faces that aren't polar, each in its smallest cell. In rev-vdW-DF2's tests of this slab with Cl, CO and an adatom, a finer k-mesh than the energies' moved an energy of adsorption by up to 0.02 eV (0.7%), a wider cell (where the site was the same) by 0.006 eV (0.3%), and more held layers by 0.03 eV (1.1%), where the percentages are of those energies' mean size. Vibrations are taken on a rigid slab, so by the reduced mass the stretch of a bond to one of its N, other than H's, can be a quarter or more too low. The film is taken to be this form of the crystal, though it may grow in another, or be amorphous.", "method": "Plane-wave PAW DFT in our DFT code. rev-vdW-DF2 made the structures and vibrations, from starts that learned potentials proposed, and r²SCAN+rVV10, optB88-vdW and RPBE are single points on those structures. optB88-vdW is close kin to rev-vdW-DF2, so their agreement shows little, and RPBE has no dispersion, so it binds large fragments too weakly. A star marks what is adsorbed. Each fragment is alone in its cell on a clean face, where a film that grows is crowded and rough. Energies are electronic, with no zero-point energy unless they say so. The slab is Ta48N48, with its lowest 56 atoms held, in a cell of 1.12 nm² by 25 Å, with a dipole correction. Its k-mesh is 2×2 shifted for structures and 3×3 shifted for energies, which are extrapolated from a Gaussian smearing of 0.2 eV. Each energy had a search for lower electronic states. rev-vdW-DF2's also tested for a magnet, and the other methods have spin only where it found one. Wavenumbers are with the slab held still, so by the reduced mass the stretch of a bond to one of its atoms is too low, by up to about half where that atom is much the lighter. Reactants and products are each at their lowest found, and apart, from runs that aren't among those timed here. Atoms count as bonded within 1.22 times the sum of their covalent radii plus 0.1 Å, and hollows of different stacking aren't told apart.", "search": "The learned potential PET-MAD began 18 scans and 40 guesses with the bonds half made, and refined the lowest, which it also tried at 24 other places. Another learned potential climbed from 32 copies of the lowest tops. DFT tried 2 of the lowest paths, and a lower one may exist. Moves between sites and conformers are taken to be faster than the step. One calculator jumped between all these structures, which is the likely cause of any warning on its trajectory's energy.", "known_errors": ["Against 15 barriers of small molecules on Ru, Rh, Ir and NiAl, derived from measurements (three are those of functionals that match molecular beams, one of them RPBE), the mean absolute error was 0.41 eV (46% of the mean size) in rev-vdW-DF2, 0.50 (55%) in r²SCAN+rVV10, 0.35 (39%) in optB88-vdW and 0.16 (18%) in RPBE. On average rev-vdW-DF2 put the 7 from the gas 0.56 eV (77%) too low, the 5 splittings on the surface 0.29 eV (31%) too low and the 3 recombinations 0.28 eV (22%) too high. In rev-vdW-DF2, 29 differences between them of over 0.2 eV (0.87 on average) were 58% off, and 86% had the right sign. So rev-vdW-DF2 missed our pass mark (0.2 eV and 25%, with differences under 50% off and 85% right in sign). RPBE met it. Trends between faces are barely tested. No measured case had a halogen, a precursor or a large ligand, or was on Mo or a silicide.", "In all 26 whole reactions that were checked against tabulated enthalpies (of metal halides, carbonyls and RuO₄), all four methods put the way from the gaseous precursor to the film too far uphill, by a mean 1.6 to 1.9 eV a molecule (47% to 57% of the mean size). Their spread doesn't show this error, and how it's shared among the steps is unknown.", "A random 162 steps were searched again on PET-MAD alone, about three times as hard and from another seed. In rev-vdW-DF2 its top was over 0.1 eV lower (about 14% of a typical barrier) in 24, and that much higher in 11. Only 10 of the lower ones were converged saddles that lead to the products, and those were at most 0.5 eV lower.", "As a test of the program alone, VASP made r²SCAN+rVV10 single points on the same structures for 1099 steps of smaller fragments without spin. Its barriers differed from our DFT code's by a mean 0.004 eV (0.6% of their mean size), and by at most 0.03."], "outcome": "The top is a saddle that was converged on DFT's forces, with a negative curvature along its mode. DFT relaxations from its two sides gave the structures before and after it. Those could stop at 0.05 eV/Å, so either may be a shelf and no true minimum.", "top_above_the_reactants_eV": {"rev-vdW-DF2": 0.99, "r²SCAN+rVV10": 1.07, "optB88-vdW": 0.97, "RPBE": 1.01, "range": "0.10 eV, 10% of their mean size (0.10 eV without RPBE)"}, "reaction_energy_eV": {"rev-vdW-DF2": 0.2, "r²SCAN+rVV10": 0.25, "optB88-vdW": 0.17, "RPBE": 0.25, "range": "0.08 eV, 37% of their mean size (0.08 eV without RPBE)", "signs": "agree"}, "rates": {"about": "By transition-state theory, at kT/h over the highest in free energy of the top and the two sides, with no tunnelling, diffusion or count of equivalent paths. Where two fragments meet, a constant is per site, and is to be multiplied by both coverages. The adsorbate's atoms vibrate harmonically on a rigid slab, with imaginary modes and those under 50 cm⁻¹ raised to that, which understates the entropy of what is loosely bound.", "°C": [200, 300, 400], "forward": {"rev-vdW-DF2_zero_point_change_to_the_top_eV": -0.03, "rev-vdW-DF2_prefactor_over_the_top_at_300_°C_per_s": "6.9e+12", "log10_rate_constant_per_s": {"rev-vdW-DF2": [2.5, 4.4, 5.6], "r²SCAN+rVV10": [1.7, 3.7, 5.1], "optB88-vdW": [2.8, 4.5, 5.8], "RPBE": [2.3, 4.2, 5.5], "range": [1.1, 0.8, 0.7], "range_without_RPBE": [1.1, 0.8, 0.7]}}, "backward": {"rev-vdW-DF2_zero_point_change_to_the_top_eV": -0.03, "rev-vdW-DF2_prefactor_over_the_top_at_300_°C_per_s": "6.3e+12", "log10_rate_constant_per_s": {"rev-vdW-DF2": [4.7, 6.1, 7.2], "r²SCAN+rVV10": [4.4, 5.9, 7.0], "optB88-vdW": [4.6, 6.0, 7.1], "RPBE": [5.1, 6.4, 7.4], "range": [0.7, 0.5, 0.4], "range_without_RPBE": [0.3, 0.2, 0.2]}}}, "in_rev-vdW-DF2": {"apart": {"Ta(NH2)*": "Ta to 2 N and 4 Ta; N to 1 Ta", "Ta*": "Ta to 2 N and 4 Ta", "NH2*": "N to 2 Ta"}, "along_the_path": {"before": {"eV_against_the_top_on_the_structures_mesh": -0.99, "parting_Ta1–N2_Å": 2.09, "bonded": "Ta to 2 N and 4 Ta; N to 1 Ta"}, "top": {"eV_against_the_top_on_the_structures_mesh": 0.0, "parting_Ta1–N2_Å": 3.24, "bonded": "Ta to 2 N and 4 Ta; N to 1 Ta"}, "after": {"eV_against_the_top_on_the_structures_mesh": -0.83, "parting_Ta1–N2_Å": 4.29, "bonded": "Ta to 2 N and 4 Ta; N to 2 Ta"}}, "at_the_top": {"bonds_to_the_slab_Å": {"Ta1–N(s)": [1.98, 1.99], "Ta1–Ta(s)": [2.77, 2.83, 3.07, 3.28], "N2–Ta(s)": [2.11]}, "own_bonds_Å": {"N2–H3": 1.02, "N2–H4": 1.02}, "bader_charge_e": 0.35, "bader_charges_e": {"Ta1": 0.9, "N2": -1.27, "H3": 0.36, "H4": 0.36}, "work_function_eV": {"clean": 4.28, "with_it": 3.63}, "d_band_centre_of_the_bonded_atoms_when_clean_eV": 0.95, "largest_move_of_a_slab_atom_Å": 0.24, "wavenumbers_cm-1": "146i 88 151 172 193 476 568 607 619 1473 3343 3450", "structure_Å": "Ta1 0.00 0.00 0.91; N2 1.12 3.04 1.12; H3 2.03 2.71 1.45; H4 0.59 3.47 1.88; Ta(s) -1.70 0.18 -1.27; Ta(s) 0.23 2.80 -0.78; Ta(s) 0.27 -2.49 -0.86; N(s) 0.40 0.75 -0.89; Ta(s) 2.46 0.03 -0.50; N(s) -1.21 -1.41 0.22"}}, "run_times": ["a search for a fragment's poses with the learned potential PET-MAD (100 atoms): 219 s on 16 vCPUs (Intel Xeon).", "a search for a step's saddles with the learned potential PET-MAD (100 atoms): 515 s on 16 vCPUs (AMD EPYC).", "rev-vdW-DF2 search for a saddle and its ends in our DFT code, with the learned potential PET-MAD choosing the steps (100 atoms): 911 s on 16 vCPUs (AMD EPYC).", "rev-vdW-DF2 relaxation of a slab in our DFT code (96 atoms): 72 s on 16 vCPUs (AMD EPYC).", "rev-vdW-DF2 single point on a slab in our DFT code, with a search for lower electronic states, 3 runs (96 to 100 atoms): 51 to 1,028 s each on 16 vCPUs (AMD EPYC, Intel Xeon).", "r²SCAN+rVV10 single point on a slab in our DFT code, with a search for lower electronic states, 2 runs (96 to 100 atoms): 328 to 514 s each on 16 vCPUs (AMD EPYC, Intel Xeon).", "optB88-vdW single point on a slab in our DFT code, with a search for lower electronic states, 2 runs (96 to 100 atoms): 78 to 335 s each on 16 vCPUs (AMD EPYC, Intel Xeon).", "RPBE single point on a slab in our DFT code, with a search for lower electronic states, 2 runs (96 to 100 atoms): 94 to 153 s each on 16 vCPUs (Intel Xeon).", "searches for saddles and their ends with a learned potential, and not DFT (100 atoms): 28 s on one shared H100.", "rev-vdW-DF2 force constants of an adsorbate by finite differences in our DFT code (100 atoms): 1,678 s on 16 vCPUs (Intel Xeon)."]}